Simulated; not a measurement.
{"formula": "AuInO2", "space_group": "P6_3/mmc", "property": "elastic stiffness", "method": {"name": "r²SCAN, from the stresses under strains of about 1% with the atoms relaxed, at 0 K", "program": "dft", "known_error": "In our tests of r²SCAN on semiconductors and insulators without moments, the bulk modulus was typically 6% from the measured one (167 crystals), and the shear modulus 4%, mostly too high (57). The strained cells have tetrahedra with Blöchl's correction."}, "notes": ["The constants are the independent ones, in Voigt's notation, with x along a and y in the plane of a and b.", "The first three moduli are a polycrystal's, as Hill's means of Reuss's and Voigt's bounds, and they give the sound speeds and the Debye temperature. The hydrostatic bulk modulus is a single crystal's, in the limit of zero pressure. The minimum conductivity is Cahill's estimate of what vibrations alone would carry in the same solid fully disordered, at high temperature, and isn't the crystal's.", "An elastically stable crystal can still have unstable vibrations.", "The values leave out spin–orbit coupling.", "The remaining notes are on the crystal's structure and ground state.", "The gap of an oxide of Zn, Cd, In or tetravalent Sn in r²SCAN is often half the real one."], "caution": "Some of these results are doubtful; see the notes after them.", "values": {"bulk_modulus_GPa": 140, "shear_modulus_GPa": 35.9, "young_modulus_GPa": 99.4, "poisson_ratio": 0.38, "elastically_stable": true, "elastic_constants_GPa": {"C11": 185, "C12": 82.2, "C13": 113, "C33": 352, "C44": 15.6}, "density_g_per_cm3": 9.68, "hydrostatic_bulk_modulus_GPa": 132, "bulk_modulus_bounds_GPa": [132, 149], "shear_modulus_bounds_GPa": [27.8, 44.1], "universal_anisotropy_index": 3.1, "bulk_over_shear_modulus": 3.91, "young_moduli_along_x_y_z_GPa": [135, 135, 256], "linear_compressibilities_along_x_y_z_per_TPa": [3.49, 3.49, 0.6], "longitudinal_sound_speed_km_per_s": 4.41, "transverse_sound_speed_km_per_s": 1.93, "mean_sound_speed_km_per_s": 2.18, "debye_temperature_K": 264, "minimum_lattice_thermal_conductivity_W_per_m_K": 0.76}, "structure": {"cell": {"a": 3.319, "c": 12.365}, "sites": [["Au", "2c", "1/3", "2/3", 0.25], ["In", "2a", 0, 0, 0], ["O", "4f", "1/3", "2/3", 0.0842]], "relaxed_in": "r²SCAN", "starting_structure": "a calculated one from the Materials Project"}, "ground_state": {"method": "r²SCAN", "program": "dft", "energy_above_hull_meV_per_atom": 26, "magnetic_order": "none"}, "notes_on_the_results": {"notes": ["The crystal is so anisotropic that its polycrystal's shear modulus, and what follows from that, is only a rough guide."]}, "run_times": {"this_property": ["r²SCAN relaxation in a fixed cell for the elastic constants, 2 runs (8 atoms, 2,400 k-points, 3 steps): 28 s each on 4 vCPUs (Intel Xeon).", "r²SCAN relaxation in a fixed cell for the elastic constants, 2 runs (8 atoms, 2,400 k-points, 4 steps): 16 to 36 s each on 16 vCPUs (AMD EPYC).", "Together these used 18 vCPU-minutes."]}}